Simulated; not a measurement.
{"formula": "CrRh4Pt", "space_group": "Pmmm", "property": "electric field gradients and quadrupole couplings", "method": {"name": "r²SCAN", "program": "dft", "known_error": "These runs use the DFT code's usual PAW data, as the ground state did."}, "notes": ["The gradients are for atoms at rest. Vzz is the tensor's principal value of largest size. A coupling is the size of eQVzz/h, for the isotope's tabulated quadrupole moment Q (Stone, IAEA, INDC(NDS)-0833, 2021). A site's number counts its element's sites in the structure's order.", "Spin–orbit coupling is left out, which can move the gradients at and beside Pt. In our tests it moved some heavy elements' by next to nothing, and Bi's in Bi₂Se₃ by over half.", "We haven't compared a gradient at Pt with measurement, so the known error doesn't cover it.", "The gradients are those of the magnetic state, whose order, uneven filling of the orbitals or slight distortion can give a site a gradient or an asymmetry that the structure's symmetry forbids. Where it makes a site's atoms differ, the largest is given. An NQR line leaves out the hyperfine field of that order, which would split it.", "The remaining notes are on the crystal's structure and ground state.", "r²SCAN puts the magnetic metals Cr, Fe and Co too low in energy beside many of their compounds, so one that has been made can seem unstable, most of all where that element is among its competing phases.", "r²SCAN can give a metal moments that are too large, or that the real one lacks, and can choose the wrong order."], "caution": "Some of these results are doubtful; see the notes after them.", "values": {"sites": {"Cr": {"Vzz_1e21_V_per_m2": 0.89, "asymmetry": 0.83, "isotope": "53Cr", "quadrupole_coupling_size_MHz": 3.21, "highest_NQR_line_MHz": 1.78}, "Rh1": {"Vzz_1e21_V_per_m2": -0.51, "asymmetry": 0.82}, "Rh2": {"Vzz_1e21_V_per_m2": -0.82, "asymmetry": 0.48}, "Pt": {"Vzz_1e21_V_per_m2": -3.65, "asymmetry": 0.17, "Vzz_axis": "along a (towards a neighbouring Pt)"}}}, "structure": {"cell": {"a": 2.703, "b": 3.806, "c": 8.097}, "sites": [["Cr", "1a", 0, 0, 0], ["Rh", "2q", 0, 0, 0.3246], ["Rh", "2t", 0.5, 0.5, 0.1609], ["Pt", "1h", 0.5, 0.5, 0.5]], "relaxed_in": "r²SCAN", "starting_structure": "a calculated one from the Alexandria database"}, "ground_state": {"method": "r²SCAN", "program": "dft", "energy_above_hull_meV_per_atom": 72, "magnetic_order": "antiferromagnetic"}, "notes_on_the_results": {"notes": ["By Löwdin's projections in the DFT code, Pt's d orbitals hold 8.86 electrons, and dxy + dx²−y² − (dxz + dyz)/2 − dz² is +0.01, with z along the axis of Vzz. These counts move charge from anions to cations, so they compare only between sites with like neighbours, and to about 0.03 electron. A positive imbalance makes Vzz more positive, but uneven p orbitals, which aren't counted, often outweigh it.", "The gradient at Pt is what is left of large parts that cancel.", "At Cr, Rh1 and Rh2, a coarser mesh of k-points may change the gradient by up to a quarter, or by 0.04 × 10²¹ V/m² where it is small.", "Where the asymmetry is near 1, Vzz's sign and axis say little."]}, "run_times": {"this_property": ["r²SCAN single point with electric field gradients (12 atoms, 1,056 k-points, spin-polarised): 2.1 min on 16 vCPUs (Intel Xeon).", "r²SCAN single point with electric field gradients on a coarser k-mesh as a check (12 atoms, 486 k-points, spin-polarised): 3.8 min on 4 vCPUs (Intel Xeon).", "r²SCAN single point (12 atoms, 486 k-points, spin-polarised): 55 s on 16 vCPUs (Intel Xeon).", "Together these used 64 vCPU-minutes."]}}